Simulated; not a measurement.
{"material": "amorphous Si₄₀Ge₁₆Te₄₄", "family": "selector and phase-change alloys", "design": {"base": "Te", "second": "Ge", "second_percent": 16, "third": "Si", "third_percent": 40, "fourth": null, "fourth_percent": 0}, "nominal_atomic_percent": {"Ge": 16.0, "Si": 40.0, "Te": 44.0}, "method": "One cell of this glass, which learned potentials quenched from the melt and DFT then relaxed. One cell's values scatter about the glass's. The melts were cooled under a load, which was chosen to bring six trial glasses near their measured densities. So fast a quench leaves more disorder than a real glass has, and the composition may really crystallise or unmix. VASP then calculated the cells in r²SCAN+rVV10 at one k-point, without spin. A cell counts as relaxed if no force is over 0.15 eV/Å. A learned potential proposes how the ions follow a strain or a field, and directions in which it slides are pinned. That can leave one cell's modulus a fifth too high. The moduli are Voigt's averages, an upper bound. Neighbours are counted within 0.4 Å of the sum of their covalent radii but not across four-membered rings, and their means are over the atoms. The mean bond length averages each kind of bond's median. The formation energy is from the elements' crystals and molecules, whose runs had their own cutoff and k-meshes, with no correction. The electrons' responses are plain r²SCAN's. The spectrum is of independent electrons on a finer mesh, with the empty bands raised by HSE06's shift. Tauc's line is fitted where α is 100,000 to 400,000 per cm. The index is at 1550 nm, from that spectrum alone. The index leaves out the defects' absorption, below the Tauc gap or under 0.25 eV in r²SCAN. A nearly gapless cell's index can be a fifth from the others'.", "check_against_measurements": {"summary": "Against measurements on chalcogenide films and glasses, this method's mean error, and its root-mean-square error in a change, were: density 3% low and 4% (32 cases, and 1 with no value); Young's modulus 14% low and 20% (32 cases); index 7% high and 11% (18 cases); dielectric constant κ 4% high and 24% (8 cases, and 2 with no value); Tauc gap 22% low and 29% (27 cases). Over amorphous materials of all sorts, they were 1% high and 2% for 50 bond lengths, and 1% high and 13% for 53 coordination numbers. Between like materials the Tauc gap did no better than predicting no change. There were too few cases to judge dielectric constant κ. No formation energy or thermal conductivity was compared.", "properties": {"density": {"bar": "met", "least_change_taken_as_resolved": "10%"}, "Young's modulus": {"bar": "missed, with an error in a change of 20%, against a bar of 13% and 44% for predicting no change", "least_change_taken_as_resolved": "22%"}, "refractive index": {"bar": "missed, with an error in a change of 11%, against a bar of 3.5% and 22% for predicting no change", "least_change_taken_as_resolved": "13%"}, "mean bond length": {"bar": "missed, with an error in a change of 2.7% among films, against a bar of 2% and 22% for predicting no change", "least_change_taken_as_resolved": "4%"}, "mean coordination number": {"bar": "missed, with an error in a change of 13% (15% among films), against a bar of 10% and 69% for predicting no change", "least_change_taken_as_resolved": "17%"}}, "failed": {"Tauc gap, between like materials": "an error in a change of 29%, against a bar of 9% and 24% for predicting no change"}}, "atoms_in_the_cell": {"Ge": 16, "Si": 40, "Te": 44}, "density_g_per_cm3": 4.377, "youngs_modulus_gpa": 35.494, "mean_coordination": 3.14, "mean_bond_length_angstrom": 2.521, "formation_energy_ev_per_atom": 0.092, "static_dielectric_constant": 16.368, "refractive_index": 3.842, "tauc_gap_ev": 0.647, "bulk_modulus_gpa": 24.603, "shear_modulus_gpa": 14.09, "electronic_dielectric_constant": 11.937, "hse06_gap_between_levels_at_gamma_ev": 0.926, "failures": [], "structure_from_the_learned_potential": {"cubic_cell_side_angstrom": 14.388, "positions_angstrom": {"Ge": [[11.907, 9.087, 12.106], [8.483, 4.404, 7.64], [1.226, 10.437, 12.207], [12.436, 10.542, 5.868], [6.521, 11.382, 2.429], [10.84, 5.63, 11.879], [8.801, 12.146, 5.704], [8.893, 4.37, 11.022], [3.417, 4.458, 4.405], [12.321, 6.065, 0.832], [4.346, 7.626, 2.902], [1.641, 13.942, 5.467], [7.476, 6.715, 0.345], [3.658, 12.962, 4.067], [8.171, 7.006, 2.747], [6.037, 13.553, 3.576]], "Si": [[4.578, 14.336, 0.51], [1.575, 12.098, 8.906], [1.944, 7.37, 6.279], [2.694, 8.589, 4.378], [7.475, 3.446, 12.711], [3.607, 5.415, 2.205], [0.203, 0.634, 1.713], [5.269, 9.472, 1.592], [12.56, 10.746, 10.355], [5.062, 3.946, 1.063], [6.549, 8.829, 14.109], [6.526, 0.546, 1.692], [3.197, 12.761, 1.676], [4.968, 4.276, 10.564], [0.416, 10.408, 9.955], [1.895, 2.336, 1.758], [6.27, 7.217, 4.281], [8.342, 13.956, 0.55], [7.1, 12.106, 0.144], [9.411, 5.228, 3.829], [3.679, 11.102, 12.107], [0.056, 6.741, 10.741], [8.76, 11.218, 7.88], [9.806, 12.817, 11.215], [7.588, 14.207, 5.281], [8.356, 10.305, 13.956], [10.021, 10.603, 1.201], [9.473, 9.111, 2.99], [0.728, 14.239, 9.236], [12.135, 13.005, 10.829], [8.012, 10.527, 4.118], [13.495, 13.746, 12.665], [6.921, 3.367, 6.14], [6.118, 5.036, 13.722], [6.493, 9.289, 5.416], [7.96, 3.354, 4.061], [0.919, 12.828, 1.293], [6.853, 2.816, 2.049], [0.896, 8.25, 9.15], [14.299, 11.856, 13.761]], "Te": [[3.448, 1.882, 3.774], [5.939, 2.053, 11.252], [4.129, 10.495, 5.406], [0.507, 7.935, 12.956], [1.27, 5.017, 5.697], [1.244, 4.795, 1.423], [14.256, 11.641, 3.3], [9.337, 10.293, 11.623], [5.399, 13.094, 12.824], [9.788, 6.203, 6.177], [1.96, 1.224, 7.517], [0.761, 4.334, 10.966], [1.228, 0.407, 11.693], [10.031, 12.973, 2.14], [9.79, 2.764, 9.205], [9.305, 0.397, 12.729], [13.854, 0.587, 4.13], [12.633, 0.908, 0.137], [3.504, 2.198, 14.118], [0.907, 11.622, 6.544], [3.281, 7.965, 8.354], [6.017, 1.131, 6.868], [12.641, 0.096, 8.851], [5.334, 5.43, 6.066], [11.477, 8.395, 4.216], [7.015, 5.708, 9.57], [11.214, 12.884, 5.495], [0.61, 8.921, 3.026], [11.016, 10.002, 8.298], [4.166, 5.8, 12.362], [13.958, 7.837, 7.032], [11.475, 4.284, 2.736], [8.317, 13.294, 9.231], [9.461, 1.367, 4.456], [12.009, 6.803, 9.878], [7.036, 9.341, 7.904], [8.873, 3.17, 0.439], [5.413, 9.252, 11.824], [3.026, 4.047, 9.053], [12.421, 10.197, 0.235], [3.238, 10.484, 0.561], [9.997, 7.157, 13.912], [3.978, 11.944, 9.588], [12.592, 4.199, 13.117]]}}, "structure_relaxed_by_dft": {"cubic_cell_side_angstrom": 14.418, "positions_angstrom": {"Ge": [[11.836, 9.057, 12.095], [7.763, 4.192, 7.577], [1.197, 10.483, 12.248], [12.681, 10.312, 5.916], [6.559, 11.383, 2.338], [11.149, 4.981, 12.413], [9.028, 12.192, 5.525], [8.991, 4.807, 10.898], [4.243, 4.369, 4.908], [11.961, 6.554, 1.501], [4.343, 7.639, 2.859], [1.373, 13.866, 5.324], [7.513, 6.728, 0.39], [3.613, 13.354, 4.013], [8.201, 7.02, 2.77], [6.049, 13.523, 3.458]], "Si": [[4.579, 0.068, 0.419], [1.566, 11.918, 8.856], [2.254, 7.242, 6.332], [2.778, 8.614, 4.432], [7.614, 3.666, 12.6], [3.932, 5.226, 2.598], [14.367, 1.018, 1.13], [5.208, 9.517, 1.55], [12.557, 10.632, 10.27], [5.154, 3.908, 1.066], [6.572, 8.836, 14.152], [6.58, 0.509, 1.595], [3.094, 13.053, 1.632], [4.858, 4.277, 10.681], [0.406, 10.27, 9.988], [1.787, 2.474, 1.572], [6.313, 7.556, 4.162], [8.382, 13.924, 0.431], [7.136, 12.061, 0.07], [9.162, 5.163, 4.019], [3.635, 11.111, 12.15], [0.228, 6.748, 11.075], [8.945, 11.191, 7.696], [9.818, 12.801, 11.129], [7.592, 14.138, 5.202], [8.433, 10.263, 13.964], [10.178, 10.567, 1.148], [9.594, 9.072, 2.965], [0.789, 14.077, 9.209], [12.141, 12.893, 10.676], [8.185, 10.629, 3.937], [13.451, 13.628, 12.499], [6.189, 3.151, 5.895], [6.172, 5.066, 13.767], [6.58, 9.583, 5.258], [7.738, 3.26, 4.097], [0.814, 13.225, 1.098], [6.965, 2.758, 1.941], [0.934, 8.089, 9.261], [14.257, 11.873, 13.802]], "Te": [[3.176, 1.731, 3.541], [5.968, 2.126, 11.39], [4.233, 10.6, 5.338], [0.924, 8.025, 13.186], [1.86, 4.786, 5.896], [1.509, 4.986, 1.832], [13.862, 12.489, 3.152], [9.331, 10.274, 11.585], [5.394, 13.063, 12.819], [9.424, 5.956, 6.402], [1.989, 1.008, 7.499], [0.866, 4.3, 11.492], [1.363, 14.364, 11.729], [10.269, 13.043, 1.84], [9.328, 2.799, 9.167], [9.1, 0.37, 12.55], [13.109, 0.85, 3.311], [12.593, 1.246, 13.727], [3.532, 2.344, 14.057], [1.119, 11.426, 6.478], [3.338, 7.946, 8.535], [5.906, 0.767, 6.797], [12.747, 0.097, 8.851], [5.512, 6.348, 6.18], [11.329, 8.257, 4.55], [6.641, 5.73, 9.462], [11.499, 12.822, 5.563], [0.635, 9.157, 3.356], [11.088, 9.808, 8.237], [4.181, 5.887, 12.481], [14.202, 7.562, 7.042], [11.267, 4.35, 2.929], [8.483, 13.278, 9.056], [9.385, 1.397, 4.591], [12.172, 6.613, 10.465], [7.157, 9.414, 7.737], [8.948, 3.14, 0.315], [5.449, 9.317, 11.866], [2.716, 3.835, 9.458], [12.627, 10.068, 0.426], [3.153, 10.676, 0.672], [9.962, 7.038, 13.845], [3.971, 11.853, 9.635], [13.244, 4.888, 14.172]]}}, "run_times": ["melt and quench on a learned NEP in LAMMPS, and an anneal on PET-MAD-S 1.6, 6 runs (100 atoms): 1,042 to 1,364 s each on 4 vCPUs (AMD EPYC).", "r²SCAN+rVV10 relaxation in VASP, 6 runs (100 atoms): 414 to 1,513 s each on 16 vCPUs (AMD EPYC, Intel Xeon).", "r²SCAN response to a field in VASP, 3 runs (100 atoms): 2,183 to 2,359 s each on 16 vCPUs (AMD EPYC).", "r²SCAN+rVV10 force constants in VASP, 3 runs (100 atoms): 632 to 733 s each on 16 vCPUs (AMD EPYC).", "r²SCAN+rVV10 elastic constants in VASP, 6 runs (100 atoms): 555 to 941 s each on 16 vCPUs (AMD EPYC, Intel Xeon).", "HSE06 levels in VASP, 4 runs (100 atoms): 137 to 229 s each on 16 vCPUs (AMD EPYC, Intel Xeon).", "r²SCAN optical spectrum in VASP, 4 runs (100 atoms): 556 to 759 s each on 16 vCPUs (AMD EPYC).", "r²SCAN response to a field in VASP, with no result: 85 s on 16 vCPUs (AMD EPYC)."]}